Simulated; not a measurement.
{"formula": "CrTeSe", "space_group": "P2_1/m", "property": "relaxed structure and formation energy", "method": {"name": "r²SCAN+rVV10", "program": "dft", "known_error": "On layered crystals in our tests, it missed measured formation enthalpies by 0.08 eV per atom and volumes by 1.9% on average. Its competing phases and elements may have used any of our builds. Put on one zero, their energies agreed within 0.13 meV per atom in nine of ten, but about one magnetic run in fifty ended in another state."}, "notes": ["A learned potential took the relaxation's first steps, and DFT finished it. No distortion of lower symmetry was looked for, except any that an order of spins or orbitals brings, so the crystal may be unstable against one.", "The values with spin–orbit coupling rest on a further run, with no atom moved and the spins started along c. All the others leave it out.", "The hull is built from a list of measured and predicted phases of these elements, in the same method. Most of those were relaxed by a learned potential and then loosely by DFT, which in a few left the potential's cell as it was.", "In our tests the cohesive energies of 22 transition metals missed by 0.4 eV per atom on average, and a compound carries its elements' errors in proportion.", "The states at the Fermi level are averaged over about 0.1 eV.", "Without a U, r²SCAN+rVV10 can turn an insulating sulfide or selenide with moments into a metal, as r²SCAN did GaV₄S₈ in our tests, though most such metals had no gap in HSE06 either.", "r²SCAN+rVV10 can give a metal moments that are too large, or that the real one lacks, and can choose the wrong order.", "r²SCAN's large moments on Cr made several metals' volumes over 5% too large in our tests."], "caution": "Some of these results are doubtful; see the notes after them.", "structure": {"cell": {"a": 6.482, "b": 3.641, "c": 5.901, "beta": 89.52}, "sites": [["Cr", "2e", 0.2184, 0.25, 0.0087], ["Te", "2e", 0.5717, 0.25, 0.2497], ["Se", "2e", 0.9201, 0.25, 0.7508]], "relaxed_in": "r²SCAN+rVV10", "before_relaxation": {"source": "a calculated one from the Alexandria database", "space_group": "P2_1/m", "cell": {"a": 6.237, "b": 3.57, "c": 7.765, "beta": 105.82}, "sites": [["Cr", "2e", 0.2113, 0.25, 0.0032], ["Te", "2e", 0.6464, 0.25, 0.2063], ["Se", "2e", 0.8421, 0.25, 0.7903]]}}, "values": {"formation_energy_eV_per_atom": -0.523, "energy_above_hull_meV_per_atom": 68, "cohesive_energy_eV_per_atom": 3.51, "band_gap_eV": 0.0, "states_at_fermi_level_per_eV_per_atom": 0.42, "unenhanced_sommerfeld_coefficient_mJ_per_K2_per_mol_of_atoms": 0.99, "density_g_per_cm3": 6.17, "volume_Å3_per_atom": 23.21, "magnetic_order": "ferromagnetic", "kind_of_order_is_decided_in_this_method": true, "net_moment_μB_per_formula_unit": 2.52, "formation_energy_with_spin_orbit_eV_per_atom": -0.525, "band_gap_with_spin_orbit_eV": 0.0, "states_at_fermi_level_with_spin_orbit_per_eV_per_atom": 0.42, "dimensions_of_bonding": 2, "is_polar": false, "nearest_neighbours_Å": {"Cr–Se": 2.47, "Cr–Te": 2.71}, "neighbours": {"Cr": "3 Se at 2.47 Å and 3 Te (1 at 2.71 and 2 at 2.73 Å) [CrSe₃Te₃ octahedron, angles 83 to 95°]", "Te": "3 Cr (1 at 2.71 and 2 at 2.73 Å)", "Se": "3 Cr at 2.47 Å"}, "shortest_distances_of_other_pairs_Å": {"Cr–Cr": 3.37}, "lowest_mixture_of_other_formulas": [{"formula": "Cr2Se3", "space_group": "R-3", "share_of_atoms": 0.556, "formation_energy_eV_per_atom": -0.834, "structure_is_from": "the Materials Project"}, {"formula": "Cr5Te8", "space_group": "C2/m", "share_of_atoms": 0.289, "formation_energy_eV_per_atom": -0.442, "structure_is_from": "the Materials Project"}, {"formula": "Te", "share_of_atoms": 0.156}], "energy_above_that_mixture_meV_per_atom": 68}, "notes_on_the_results": {"notes": ["The crystal's relaxation moved far from the starting structure.", "Through its 3 Te and 3 Se, Cr shares edges with 6 Cr.", "The strongest bonds, judged by their lengths, form layers, and the shortest contact between those is Te–Te at 3.59 Å.", "The formation energy is relative to antiferromagnetic bcc Cr, trigonal Te and trigonal Se.", "Another structure of this formula, one from Alexandria in space group P3m1, lies 7 meV per atom above the crystal."]}, "run_times": {"relaxation_and_ground_state": ["The learned potential PET-OMat, first guess at the structure, which DFT may not use (6 atoms): 12 s on 4 vCPUs (AMD EPYC).", "r²SCAN+rVV10 single point, 2 runs (6 atoms): 10 s (60 k-points, spin-polarised) and 15 s (320 k-points, light settings) on 4 vCPUs (AMD EPYC).", "r²SCAN+rVV10 single point, 23 runs (spin-polarised, light settings): from 8 s (6 atoms, 320 k-points) to 19 s (12 atoms, 160 k-points) on 16 vCPUs (AMD EPYC), summing to 4.2 min.", "r²SCAN+rVV10 relaxation, 6 runs (spin-polarised): from 19 s (6 atoms, 280 k-points, 6 steps) to 54 s (6 atoms, 240 k-points, 20 steps) on 16 vCPUs (AMD EPYC), summing to 3.4 min.", "r²SCAN+rVV10 single point with band energies (6 atoms, 648 k-points, bands at 428 k-points, spin-polarised): 24 s on 16 vCPUs (AMD EPYC).", "r²SCAN+rVV10 single point with density of states (6 atoms, 144 k-points, 1,152-point k-mesh for the density of states, spin-polarised): 12 s on 16 vCPUs (AMD EPYC).", "r²SCAN+rVV10+SOC single point with density of states (6 atoms, 144 k-points, 1,152-point k-mesh for the density of states): 39 s on 16 vCPUs (AMD EPYC).", "Together these used 2.4 vCPU-hours."]}}